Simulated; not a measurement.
{"formula": "TlRuH2Cl8", "space_group": "P-1", "property": "magnetic ordering temperature, exchange couplings and magnons", "method": {"name": "r²SCAN+rVV10 fit to collinear orders' energies, with a classical Monte Carlo", "program": "The DFT code and UppASD 6.0.2", "known_error": "On insulators in our tests, it came within a quarter of the measured ordering temperature for 8 of 17, and was mostly too high."}, "notes": ["The couplings are from the energies of collinear orders, with the relaxed crystal held. 14 runs were made, in cells of up to 24 atoms. The k-meshes have 36 to 45 points.", "The magnons are from linear spin-wave theory without anisotropy.", "The Curie–Weiss temperature is much rougher than an ordering temperature, and can have the wrong sign where couplings compete.", "A coupling's neighbours are the number of such pairs that an atom of its first site has, on average.", "With the same couplings, quantum spins S would have mean-field and Curie–Weiss temperatures (S + 1)/S times as large as these classical ones.", "The values leave out spin–orbit coupling.", "The remaining notes are on the crystal's structure and ground state.", "Without a U, the gap in r²SCAN+rVV10 of a compound with moments on an open d shell can be several times too narrow.", "The magnetic orders were compared without spin–orbit coupling, which is strong on Ru, and can change which is lowest.", "r²SCAN+rVV10 can choose the wrong magnetic order, or give one to a crystal that really has none."], "values": {"neel_temperature_K": 17, "mean_field_temperature_K": 24, "curie_weiss_temperature_K": -23, "model_keeps_the_order": true, "magnon_bandwidth_meV": 13, "fastest_magnon_speed_km_per_s": 7.9, "slowest_magnon_speed_km_per_s": 5.5, "mean_spins_with_what_they_induce_μB": {"Ru": 1.0}, "chief_couplings": [{"pair": "Ru–Ru", "distance_Å": 5.95, "neighbours": 2, "spins": "opposed", "J_meV": -0.74}, {"pair": "Ru–Ru", "distance_Å": 6.26, "neighbours": 2, "spins": "opposed", "J_meV": -1.46}, {"pair": "Ru–Ru", "distance_Å": 7.35, "neighbours": 2, "spins": "opposed", "J_meV": -0.79}, {"pair": "Ru–Ru", "distance_Å": 8.25, "neighbours": 2, "spins": "parallel", "J_meV": -0.04}, {"pair": "Ru–Ru", "distance_Å": 9.32, "neighbours": 2, "spins": "parallel", "J_meV": 0.12}]}, "structure": {"cell": {"a": 5.954, "b": 6.263, "c": 7.353, "alpha": 88.01, "beta": 88.27, "gamma": 84.94}, "sites": [["Tl", "1a", 0, 0, 0], ["Ru", "1b", 0, 0, 0.5], ["H", "2i", 0.2561, 0.3168, 0.2223], ["Cl", "2i", 0.2183, 0.817, 0.274], ["Cl", "2i", 0.2355, 0.8426, 0.727], ["Cl", "2i", 0.2277, 0.2857, 0.4683], ["Cl", "2i", 0.2764, 0.332, 0.0319]], "relaxed_in": "r²SCAN+rVV10", "starting_structure": "a calculated one from the Alexandria database"}, "ground_state": {"method": "r²SCAN+rVV10", "program": "dft", "energy_above_hull_meV_per_atom": 17, "magnetic_order": "antiferromagnetic"}, "notes_on_the_results": {"notes": ["They are fitted to E = −Σ J e·e over pairs of unit vectors, so a positive J favours parallel spins. There are 5 couplings, out to 9.3 Å, which take in those of longer bonds. The fit has no separate term for one bond within that reach, at 9.01 Å, so its coupling is either missing or taken in by others. The fit misses the energies by 0.02 meV per spin, where those energies span 6.0 meV per spin.", "All of one atom's couplings add up to: Ru +6.13 meV. In such a sum each counts as positive where it favours this order. In the model, parallel spins lie 6.0 meV per spin above this order, with the structure held.", "In the model this order is stable against every small turn, so no spiral, canting or other order lies lower."]}, "run_times": {"this_property": ["r²SCAN+rVV10 single point, 14 runs (24 atoms, spin-polarised): from 7 s to 25 s (both of those: 36 k-points) on 16 vCPUs, summing to 4.0 min.", "UppASD, classical Heisenberg Monte Carlo temperature scan with the model's ground state and spin waves (2 spins and 10 couplings per cell, supercells of some thousands of spins): 20 s on 16 vCPUs (AMD EPYC).", "Together these used 69 vCPU-minutes."]}}